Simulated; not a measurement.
{"formula": "YCuAs2", "space_group": "P4/nmm", "property": "surface energy and work function", "of": {"face": "(0 0 1)", "termination": "half a plane of As, with Y at 2.34 Å beneath it as cut"}, "method": {"name": "r²SCAN on a slab", "program": "dft", "known_error": "In our r²SCAN tests, work functions were 0.2 eV too low on average and up to 0.7 (37 faces of 16 crystals), and five elements' mean surface energies within 21% of measurement; compounds' are untested."}, "notes": ["The surface stress is rough: in our test on one face of a metal, it went from 0.8 to 1.9 N/m with the mesh and the thickness.", "The cut leaves half of one plane on each side, and a face that ends in a whole plane can have very different values.", "The cut breaks 26.5 Y–As (3.04 Å) and 13.3 As–As (2.75 Å) bonds per nm², for the two new faces together.", "The slab is bare and stoichiometric. A learned potential (PET-OMat) chose its cut and starting positions, from which r²SCAN relaxed it. A reconstruction may have been missed, and no other thickness was tried."], "values": {"surface_energy_J_per_m2": 1.04, "work_function_eV": 5.1, "tensile_surface_stress_averaged_over_directions_N_per_m": -0.1, "outer_atoms_move_out_from_slab_middle_A": {"As": {"least": -0.25, "greatest": 0.11}}}, "structure": {"origin_choice": 2, "cell": {"a": 3.884, "c": 9.925}, "sites": [["Y", "2c", 0.25, 0.25, 0.2643], ["Cu", "2a", 0.75, 0.25, 0], ["As", "2b", 0.75, 0.25, 0.5], ["As", "2c", 0.25, 0.25, 0.8429]], "relaxed_in": "r²SCAN", "starting_structure": "a measured one from the Crystallography Open Database", "slab": {"atoms": 32, "thickness_A": 19.8, "surface_cell": {"a": 3.88, "b": 7.77, "gamma": 90.0}}}, "ground_state": {"method": "r²SCAN", "program": "dft", "energy_above_hull_meV_per_atom": 0, "magnetic_order": "none"}, "run_times": {"this_property": ["The learned potential PET-OMat, first guess at the structure, which DFT may not use (8 atoms): 6 s on 4 vCPUs (AMD EPYC).", "The learned potential PET-OMat, screening and relaxations of candidate slabs, 3 runs (at most 112 atoms): from 20 s (1 face) to 2.7 min (12 faces) on 16 vCPUs (AMD EPYC), summing to 3.6 min.", "r²SCAN relaxation in a fixed cell, 3 runs (cell with vacuum): from 49 s (32 atoms, 50 k-points, 6 steps) to 94 s (32 atoms, 30 k-points, 7 steps) on 16 vCPUs (AMD EPYC), summing to 3.4 min.", "r²SCAN single point, 4 runs: from 21 s (16 atoms, 686 k-points) to 53 s (32 atoms, 98 k-points, cell with vacuum) on 16 vCPUs (AMD EPYC), summing to 2.7 min.", "r²SCAN single point, 2 runs (8 atoms): 38 s (1,428 k-points) and 57 s (1,540 k-points) on 4 vCPUs (AMD EPYC).", "Together these used 2.7 vCPU-hours.", "These runs were for 3 cuts of its faces together."]}}